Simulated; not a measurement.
{"formula": "AgZn14Ga", "space_group": "Amm2", "property": "relaxed structure and formation energy", "method": {"name": "r²SCAN", "program": "dft", "known_error": "On alloys and other crystals with few anions or none in our tests, it missed measured formation enthalpies by 0.05 eV per atom and volumes by 1.5% on average. Its competing phases and elements may have used any of our builds. Put on one zero, their energies agreed within 0.13 meV per atom in nine of ten, but about one magnetic run in fifty ended in another state."}, "notes": ["The hull is built from a list of measured and predicted phases of these elements, in the same method. Most of those were relaxed by a learned potential and then loosely by DFT, which in a few left the potential's cell as it was.", "In our tests the cohesive energies of 22 transition metals missed by 0.4 eV per atom on average, and a compound carries its elements' errors in proportion.", "The states at the Fermi level are averaged over about 0.1 eV.", "A label such as Zn1 counts that element's sites, in the structure's order.", "The formation energy is relative to fcc Ag, hcp Zn and α-Ga.", "Our list of phases has no other structure of this formula, so none was compared."], "caution": "Some of these results are doubtful; see the notes after them.", "structure": {"cell": {"a": 10.046, "b": 5.238, "c": 9.082}, "sites": [["Ag", "2a", 0, 0, 0], ["Zn", "2b", 0.5, 0, 0.1632], ["Zn", "2b", 0.5, 0, 0.6639], ["Zn", "4c", 0.2518, 0, 0.83], ["Zn", "4c", 0.2605, 0, 0.3302], ["Zn", "4d", 0, 0.2509, 0.2496], ["Zn", "4e", 0.5, 0.2488, 0.9135], ["Zn", "8f", 0.2575, 0.2499, 0.5805], ["Ga", "2a", 0, 0, 0.499]], "relaxed_in": "r²SCAN", "before_relaxation": {"source": "a calculated one from the Alexandria database", "space_group": "Amm2", "cell": {"a": 9.655, "b": 5.339, "c": 9.619}, "sites": [["Ag", "2a", 0, 0, 0], ["Zn", "2b", 0.5, 0, 0.1159], ["Zn", "2b", 0.5, 0, 0.6151], ["Zn", "4c", 0.249, 0, 0.8016], ["Zn", "4c", 0.2544, 0, 0.2995], ["Zn", "4d", 0, 0.2495, 0.2486], ["Zn", "4e", 0.5, 0.249, 0.8645], ["Zn", "8f", 0.2563, 0.2485, 0.5513], ["Ga", "2a", 0, 0, 0.4972]]}}, "values": {"formation_energy_eV_per_atom": 0.021, "energy_above_hull_meV_per_atom": 33, "cohesive_energy_eV_per_atom": 1.62, "band_gap_eV": 0.0, "states_at_fermi_level_per_eV_per_atom": 0.21, "unenhanced_sommerfeld_coefficient_mJ_per_K2_per_mol_of_atoms": 0.5, "density_g_per_cm3": 7.59, "volume_Å3_per_atom": 14.93, "magnetic_order": "none", "dimensions_of_bonding": 3, "is_polar": true, "nearest_neighbours_Å": {"Zn–Zn": 2.61, "Ag–Ga": 2.62, "Zn–Ga": 2.62}, "neighbours": {"Ag": "2 Ga at 2.62 Å and 10 Zn (4 at 2.62, 2 at 2.96 and 4 at 2.99 Å) [anticuboctahedron]", "Zn1, Zn2 and Zn6": "12 Zn at 2.61 to 2.91 Å [anticuboctahedron]", "Zn3": "11 Zn at 2.62 to 2.94 Å and 1 Ag at 2.96 Å [cuboctahedron]", "Zn4": "11 Zn (6 at 2.62, 3 at 2.84 and 2 at 3.02 Å) and 1 Ga at 3.03 Å [cuboctahedron]", "Zn5": "8 Zn at 2.61 to 3.02 Å, 2 Ga at 2.62 Å and 2 Ag at 2.62 Å [anticuboctahedron]", "Zn7": "10 Zn at 2.62 to 3.01 Å, 1 Ag at 2.99 Å and 1 Ga at 2.99 Å [cuboctahedron]", "Ga": "10 Zn (4 at 2.62, 4 at 2.99 and 2 at 3.03 Å) and 2 Ag at 2.62 Å [anticuboctahedron]"}, "lowest_mixture_of_other_formulas": [{"formula": "Zn", "share_of_atoms": 0.562}, {"formula": "AgZn5", "space_group": "P-62m", "share_of_atoms": 0.375, "formation_energy_eV_per_atom": -0.032, "structure_is_from": "OQMD"}, {"formula": "Ga", "share_of_atoms": 0.062}], "energy_above_that_mixture_meV_per_atom": 33}, "notes_on_the_results": {"notes": ["DFT reaches this structure both by itself and after a learned potential has taken the relaxation's first steps. No distortion of lower symmetry was looked for, except any that an order of spins or orbitals brings, so the crystal may be unstable against one.", "The crystal's relaxation moved far from the starting structure.", "No lower state came from starting with parallel spins."]}, "run_times": {"relaxation_and_ground_state": ["The learned potential PET-MAD, first guess at the structure, which DFT may not use (16 atoms): 11 s on 4 vCPUs (AMD EPYC).", "r²SCAN single point, 3 runs (16 atoms): from 18 s (48 k-points, spin-polarised) to 19 s (144 k-points, light settings) on 4 vCPUs (AMD EPYC), summing to 56 s.", "r²SCAN single point, 3 runs (16 atoms): from 10 s (144 k-points, spin-polarised, light settings) to 37 s (960 k-points) on 16 vCPUs (AMD EPYC), summing to 60 s.", "r²SCAN relaxation, 4 runs (16 atoms): from 12 s (75 k-points, 9 steps) to 69 s (960 k-points, 6 steps) on 16 vCPUs (AMD EPYC), summing to 1.9 min.", "r²SCAN single point with band energies (16 atoms, 240 k-points, bands at 177 k-points): 25 s on 16 vCPUs (AMD EPYC).", "Together these used 58 vCPU-minutes."]}}